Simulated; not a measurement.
{"material": "GaN with Mg on 16.7% of the cation sites and Zr on 16.7% of the cation sites, as a (0001) film at -2% biaxial strain", "series": ["GaN with 8 Mg on cation sites and 8 X on cation sites, in a cell of 48 formula units, as a film at -2% strain: the element X changes", "GaN with n Mg on cation sites and n Zr on cation sites, in a cell of 48 formula units, as a film at -2% strain: the number n changes", "GaN with 8 Mg on cation sites and 8 Zr on cation sites, in a cell of 48 formula units, as a film: the strain changes", "GaN with 8 X on cation sites and 8 Zr on cation sites, in a cell of 48 formula units, as a film at -2% strain: the element X changes"], "method": "Plane-wave PAW DFT in our DFT code, with static nuclei, in a neutral periodic cell of 48 formula units, Ga32Mg8Zr8N48. Structures were searched with the learned potential PET-MAD, which also proposed the steps, and relaxed on r²SCAN+rVV10's forces at the k-point (¼, ¼, ¼). Values in r²SCAN, PBEsol and LDA are each relaxed again in that functional, on its own lattice, and HSE06's are single points on the r²SCAN+rVV10 structures. Energies, gaps and charges are taken on four k-points that include Γ, after a search for lower electronic states, which also tries spin in the main method, and in the others if the gap is narrow. A gap is between the last filled and the first empty level there, a defect's included. The smooth cutoff is centred at 570 eV, or 510 eV in HSE06. The film is a bulk cell with no surfaces, whose plane is held at this strain from the same composition's stress-free wurtzite phase (positive is tensile). Its height is free. The cations are in one fixed quasi-random arrangement. Coordinations are Hoppe's effective ones, with their weighted bond lengths. The dopants' and vacancies' sites aren't searched again in the reversed state, so it can differ in energy. Uniform reversal is a climbing elastic band on which the columns of atoms along c are held in step. The atoms are otherwise free. A barrier is its top over the starting state. That top wasn't tested for a second unstable direction, so a lower way may lie beside it. The polarisation is half the charge that a reversal moves along c, by Berry phases. Those phases, and the images' and the reversed state's energies, are at (¼, ¼, ¼). The steepest slope is the field along c at which the band's own path would run downhill throughout. Nothing is relaxed in a field, so it only estimates the intrinsic coercive field. Real films switch by nuclei and moving walls, at lower fields. The free path holds no atoms, and its barrier depends on the cell's size. It was searched with PET-MAD, on which its way between the saddles rests. The other methods have only the saddle that is highest in the main one.", "known_errors": ["The checks against measurements give mean differences, for r²SCAN+rVV10 unless another method is named. Our marks were set beforehand. A value's is in brackets, and changes between compositions or stresses have to be within 50% of their size, with 80% going the right way.", "The polarisation, against the remanent one of AlScN, AlBN, AlYN, AlGdN, GaScN and ZnMgO films: 7% off on 15 values (mark 10%); the changes are 37% off; 6 of 6 go the right way. This met our marks.", "The steepest slope of a uniform reversal's energy against its polarisation, in stress-free cells, against alloy films' coercive fields: 4.0 times as large on 9 values (mark 50%). This missed our marks. In clamped AlScN it's 6 times. Films switch by nuclei and moving walls.", "That slope's relative changes, against those of coercive fields: the changes are 39% off; 12 of 14 go the right way. This met our marks.", "Barriers have no measured values. Other dopants weren't checked, nor the effects of vacancies.", "VASP's r²SCAN+rVV10 differs by 1% on 6 barriers (of 228 meV per formula unit on average).", "In undoped crystals, on 24 barriers (of 409 meV per formula unit on average), the differences from the RPA are 3% for r²SCAN+rVV10, 4% for r²SCAN, 8% for PBEsol, 4% for LDA and 2% for HSE06.", "The free path is searched twice, the second time harder, and the lower sound one is kept. ", "Our DFT code warns that the Berry phases' mesh is coarse, but 2×2×4 k-points changed 7 polarisations by 0.2% at most.", "Another quasi-random arrangement of the dopants changed 12 uniform barriers by 4% on average, and 19 meV per formula unit at most."], "starting_state": {"r²SCAN+rVV10": {"a_A": 3.221, "c_A": 5.3, "c_over_a": 1.646, "mean_u": 0.3763, "least_and_most_buckling_of_a_column_A": [0.51, 0.73], "volume_per_cation_site_A3": 23.81, "by_element": {"Ga": {"coordination": 3.9, "bond_A": 1.941, "bader_charge_e": 1.65}, "Mg": {"coordination": 4.0, "bond_A": 2.043, "bader_charge_e": 1.69}, "Zr": {"coordination": 3.9, "bond_A": 2.05, "bader_charge_e": 2.28}, "N": {"coordination": 3.9, "bond_A": 1.972, "bader_charge_e": -1.76}}, "mean_stress_in_the_plane_GPa": -6.7}, "gap_eV": {"r²SCAN+rVV10": 2.16, "HSE06": 2.96}}, "uniform_reversal": {"by the layered hexagonal structure": {"motion": "Each buckled layer flattens, and buckles the other way.", "barrier_meV_per_formula_unit": {"r²SCAN+rVV10": 447.4, "r²SCAN": 440.9, "PBEsol": 423.9, "LDA": 443.2, "HSE06": 444.3}, "polarisation_uC_per_cm2": {"r²SCAN+rVV10": 128.9, "r²SCAN": 128.4, "PBEsol": 128.8, "LDA": 131.1}, "steepest_slope_as_a_field_there_and_back_MV_per_cm": {"r²SCAN+rVV10": [35.2, 35.0], "r²SCAN": [34.7, 34.8], "PBEsol": [33.0, 33.0], "LDA": [35.1, 34.9]}, "reversed_state's_energy_meV_per_formula_unit": {"r²SCAN+rVV10": -1.2, "r²SCAN": -1.0, "PBEsol": -1.1, "LDA": -1.4}, "r²SCAN+rVV10": {"anions'_mean_travel_against_the_cations_A": 1.31, "effective_charge_of_an_anion_over_that_travel_e": -2.92, "images": {"charge_switched_uC_per_cm2": [0.0, 4.5, 18.0, 41.8, 69.4, 98.5, 128.5, 156.9, 185.3, 213.1, 237.9, 252.7, 257.7], "energy_meV_per_formula_unit": [0.0, 11.2, 60.6, 175.6, 311.5, 411.5, 447.6, 415.1, 320.7, 185.5, 64.5, 10.6, -1.2], "largest_force_left_eV_per_A": 0.05}}, "top": {"r²SCAN+rVV10": {"a_A": 3.221, "c_A": 5.119, "c_over_a": 1.589, "mean_u": 0.5002, "least_and_most_buckling_of_a_column_A": [-0.02, 0.01], "volume_per_cation_site_A3": 23.0, "by_element": {"Ga": {"coordination": 3.1, "bond_A": 1.837, "bader_charge_e": 1.67}, "Mg": {"coordination": 3.4, "bond_A": 1.958, "bader_charge_e": 1.7}, "Zr": {"coordination": 3.9, "bond_A": 2.023, "bader_charge_e": 2.3}, "N": {"coordination": 3.1, "bond_A": 1.878, "bader_charge_e": -1.78}}, "mean_stress_in_the_plane_GPa": -27.2}, "gap_eV": {"r²SCAN+rVV10": 2.0, "HSE06": 2.75}}}}, "lowest_free_path_found": {"search": "PET-MAD relaxed 10 paths, towards 1 reversed state. The one that was kept, by its r²SCAN+rVV10 top, began as the route by the layered hexagonal structure, taken by single columns. It has 18 high summits in PET-MAD, of which r²SCAN+rVV10 refined 1.", "barrier_meV_per_formula_unit": {"r²SCAN+rVV10": 90.0, "r²SCAN": 85.4, "PBEsol": 85.7, "LDA": 90.7, "HSE06": 83.3}, "r²SCAN+rVV10": {"barrier_eV_per_cell": 4.32, "barrier_over_the_lowest_uniform_one": 0.2, "columns_at_the_top": {"under a fifth of the way": 4, "on their way": 1, "over four fifths of the way": 19}}, "top": {"r²SCAN+rVV10": {"a_A": 3.221, "c_A": 5.386, "c_over_a": 1.672, "mean_u": 0.5798, "least_and_most_buckling_of_a_column_A": [-0.76, 0.71], "volume_per_cation_site_A3": 24.2, "by_element": {"Ga": {"coordination": 3.8, "bond_A": 1.932, "bader_charge_e": 1.65}, "Mg": {"coordination": 4.0, "bond_A": 2.037, "bader_charge_e": 1.69}, "Zr": {"coordination": 4.0, "bond_A": 2.056, "bader_charge_e": 2.3}, "N": {"coordination": 3.8, "bond_A": 1.966, "bader_charge_e": -1.76}}, "mean_stress_in_the_plane_GPa": -7.3}, "gap_eV": {"r²SCAN+rVV10": 2.06, "HSE06": 2.84}}}, "changes": {"from": "GaN with Mg on 16.7% of the cation sites and Zr on 16.7% of the cation sites, as a (0001) film at 0% biaxial strain", "the barrier to uniform reversal by the layered hexagonal structure, in meV per formula unit": {"r²SCAN+rVV10": 113.3, "r²SCAN": 105.3, "PBEsol": 109.6, "LDA": 117.1, "HSE06": 107.3, "methods_agree_on_the_sign": "yes"}, "the barrier on the lowest free path found, in meV per formula unit": {"r²SCAN+rVV10": -0.4, "r²SCAN": -0.6, "PBEsol": 0.4, "LDA": 0.2, "HSE06": -0.5, "methods_agree_on_the_sign": "too close to tell"}, "the polarisation that reverses by the layered hexagonal structure, in μC/cm²": {"r²SCAN+rVV10": 10.1, "r²SCAN": 9.7, "PBEsol": 10.0, "LDA": 10.5, "methods_agree_on_the_sign": "yes"}}, "r²SCAN+rVV10_structure_at_the_top_by_the_layered_hexagonal_structure": {"cell_A": [[9.663, 0.0, 0.0], [0.0, 11.158, 0.0], [0.0, 0.0, 10.238]], "fractional_positions": {"Ga": "0.9986 0.0179 0.9726; 0.1695 0.2454 0.0009; 0.9983 0.1604 0.2345; 0.9867 0.0002 0.4644; 0.1604 0.2466 0.4478; 0.0003 0.1697 0.7047; 0.1622 0.4105 0.7154; 0.0026 0.6769 0.2046; 0.1660 0.9272 0.2235; 0.9902 0.4992 0.4653; 0.9989 0.6656 0.7342; 0.1623 0.9300 0.7166; 0.3355 0.1624 0.2469; 0.4941 0.4007 0.2242; 0.5084 0.2422 0.4935; 0.3360 0.4983 0.9664; 0.5102 0.7416 0.9485; 0.4927 0.9264 0.1853; 0.5131 0.7560 0.4905; 0.5010 0.9164 0.7421; 0.8319 0.2467 0.9605; 0.6616 0.1579 0.2026; 0.6652 0.9935 0.4641; 0.8261 0.2444 0.4752; 0.6698 0.1582 0.7294; 0.8373 0.4132 0.7175; 0.6669 0.5040 0.9418; 0.8338 0.9245 0.1760; 0.6728 0.5024 0.4964; 0.8287 0.7554 0.4768; 0.6806 0.6728 0.7254; 0.8364 0.9227 0.7585", "Mg": "0.1627 0.4138 0.2287; 0.3305 0.0046 0.9430; 0.3385 0.0021 0.4894; 0.3279 0.1685 0.6939; 0.5014 0.4180 0.7111; 0.3415 0.6625 0.7201; 0.6600 0.9937 0.9668; 0.8342 0.7556 0.9615", "Zr": "0.0020 0.4942 0.9751; 0.1787 0.7630 0.9458; 0.1642 0.7555 0.4933; 0.4967 0.2505 0.9399; 0.3389 0.6655 0.2220; 0.3350 0.4901 0.4761; 0.8255 0.4092 0.2249; 0.6723 0.6702 0.2159", "N": "0.9961 0.9985 0.2240; 0.1640 0.2401 0.2311; 0.9939 0.1660 0.4684; 0.1461 0.4130 0.4524; 0.9951 0.0052 0.7134; 0.1578 0.2523 0.7178; 0.0003 0.1805 0.9713; 0.1819 0.4115 0.9921; 0.9966 0.5128 0.1940; 0.1633 0.7599 0.2197; 0.9869 0.6612 0.4804; 0.1562 0.9256 0.4653; 0.9990 0.4980 0.7463; 0.1660 0.7556 0.7189; 0.0072 0.6709 0.9585; 0.1556 0.9305 0.9748; 0.3318 0.0009 0.2221; 0.4980 0.2419 0.2038; 0.3349 0.1792 0.4646; 0.5185 0.4077 0.4928; 0.3345 0.9936 0.7105; 0.5076 0.2430 0.7299; 0.3270 0.1687 0.9766; 0.5005 0.4309 0.9414; 0.3402 0.4885 0.2547; 0.5044 0.7655 0.2168; 0.3475 0.6727 0.4497; 0.5053 0.9133 0.4697; 0.3188 0.4967 0.6871; 0.5135 0.7470 0.7233; 0.3467 0.6592 0.9957; 0.4890 0.9022 0.9575; 0.6638 0.9951 0.2016; 0.8292 0.2337 0.2266; 0.6661 0.1589 0.4611; 0.8294 0.4132 0.4510; 0.6689 0.9954 0.7290; 0.8305 0.2504 0.7094; 0.6742 0.1645 0.9703; 0.8165 0.4100 0.9917; 0.6478 0.4915 0.2228; 0.8462 0.7624 0.2104; 0.6702 0.6633 0.4494; 0.8292 0.9149 0.4679; 0.6817 0.5078 0.7158; 0.8409 0.7562 0.7286; 0.6702 0.6610 0.9913; 0.8436 0.9260 0.9665"}}, "run_times": ["one route's r²SCAN+rVV10 relaxations and elastic bands in our DFT code, with starts and steps from PET-MAD (96 atoms): 1,100 s on 8 vCPUs (AMD EPYC 9755).", "a search for paths with PET-MAD, and its r²SCAN+rVV10 saddles in our DFT code, 2 runs (96 atoms): 2,921 to 8,602 s each on 16 vCPUs (AMD EPYC 9755).", "r²SCAN+rVV10 single points in our DFT code, with a search for lower electronic states and Bader charges (96 atoms): 773 s on 8 vCPUs (AMD EPYC 9755).", "the phases, bands and saddle relaxed again in r²SCAN, in our DFT code, with steps from PET-MAD (96 atoms): 880 s on 8 vCPUs (AMD EPYC 9755).", "r²SCAN single points in our DFT code, with a search for lower electronic states (96 atoms): 353 s on 8 vCPUs (AMD EPYC 9755).", "the phases, bands and saddle relaxed again in PBEsol, in our DFT code, with steps from PET-MAD (96 atoms): 742 s on 8 vCPUs (AMD EPYC 9755).", "PBEsol single points in our DFT code, with a search for lower electronic states (96 atoms): 132 s on 8 vCPUs (AMD EPYC 9755).", "the phases, bands and saddle relaxed again in LDA, in our DFT code, with steps from PET-MAD (96 atoms): 760 s on 8 vCPUs (AMD EPYC 9755).", "LDA single points in our DFT code, with a search for lower electronic states (96 atoms): 91 s on 8 vCPUs (AMD EPYC 9755).", "HSE06 single points in our DFT code, with a search for lower electronic states (96 atoms): 32 s on one H100.", "r²SCAN+rVV10 single points in our DFT code, with a search for lower electronic states and Berry phases (96 atoms): 795 s on 8 vCPUs (AMD EPYC 9755).", "r²SCAN single points in our DFT code, with a search for lower electronic states and Berry phases (96 atoms): 596 s on 8 vCPUs (AMD EPYC 9755).", "PBEsol single points in our DFT code, with a search for lower electronic states and Berry phases (96 atoms): 192 s on 8 vCPUs (AMD EPYC 9755).", "LDA single points in our DFT code, with a search for lower electronic states and Berry phases (96 atoms): 178 s on 8 vCPUs (AMD EPYC 9755)."]}